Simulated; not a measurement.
{"formula": "Ti6MnP2", "space_group": "P-62m", "property": "magnetic moments under pressure", "method": {"name": "r²SCAN, from cells of slightly less and more volume with the shape and atoms relaxed, at 0 K", "program": "dft", "known_error": "In our tests of r²SCAN on three strongly magnetic metals, the net moment's fall with pressure was within 12% of the measured one in two of them, but three times too small in YFe₂, and in 29 crystals whose d ln m/d ln V was 1 or more, another meta-GGA found no magnetic order in half, and typically differed by a factor of two in the rest."}, "notes": ["The remaining notes are on the crystal's structure and ground state.", "r²SCAN can give a metal moments that are too large, or that the real one lacks, and can choose the wrong order."], "values": {"log_moment_slope_with_log_volume": 2.71, "hydrostatic_bulk_modulus_GPa": 139}, "structure": {"cell": {"a": 6.766, "c": 3.397}, "sites": [["Ti", "3f", 0.4173, 0, 0], ["Ti", "3g", 0.7464, 0, 0.5], ["Mn", "1a", 0, 0, 0], ["P", "2d", "1/3", "2/3", 0.5]], "relaxed_in": "r²SCAN", "starting_structure": "a guess, made by putting other elements into a structure that a learned potential had relaxed, and scaling its cell"}, "ground_state": {"method": "r²SCAN", "program": "dft", "energy_above_hull_meV_per_atom": 84, "magnetic_order": "ferromagnetic"}, "notes_on_the_results": {"notes": ["With 2% less and more volume (steps of 0.02 in ln V), and the shape and atoms relaxed, in the same magnetic order, the pressure changes by +2.89 and −2.66 GPa, which is a bulk modulus of 139 GPa. Each 1% of volume changes a by 0.25% and c by 0.51%.", "The integral of the spin density's size, which is 0.44 μB per atom, changes by −5.57% when squeezed and by +5.29% when stretched, so d ln m/d ln V is 2.71. The net moment changes by −0.130 and +0.114 μB per formula unit."]}, "run_times": {"this_property": ["r²SCAN relaxation in a fixed cell, 5 runs (9 atoms, 960 k-points, spin-polarised): from 26 s to 69 s (both of those: 3 steps) on 16 vCPUs, summing to 3.6 min."]}}